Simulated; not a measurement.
{"formula": "SiC", "space_group": "R3m", "property": "point defect", "of": {"defect": "B on C's site", "site": ["C", "3a", 0, 0, 0.0357]}, "method": {"name": "r²SCAN supercell at one k-point, searched from several starting structures in PBEsol, corrected for its size, and set against HSE06's band edges", "program": "VASP 6.6.1, with our DFT code for the band edges and the permittivity, and pydefect 0.10.1 for the correction", "known_error": "Twenty-four acceptors' levels were 0.26 eV from measured ones on average, and mostly too deep; formation energies were 0.5 eV off for Schottky and Frenkel pairs, nearly all in halides, and a like calculation of neutral oxygen vacancies was 0.8 eV off."}, "notes": ["The remaining notes are on the crystal's structure and ground state.", "The gap in r²SCAN is typically 20 to 30% too narrow, by our tests."], "caution": "Some of these results are doubtful; see the notes after them.", "structure": {"cell": {"a": 3.079, "c": 52.864}, "sites": [["Si", "3a", 0, 0, 0], ["Si", "3a", 0, 0, 0.0953], ["Si", "3a", 0, 0, 0.2381], ["Si", "3a", 0, 0, 0.381], ["Si", "3a", 0, 0, 0.5238], ["Si", "3a", 0, 0, 0.6191], ["Si", "3a", 0, 0, 0.8095], ["C", "3a", 0, 0, 0.0357], ["C", "3a", 0, 0, 0.131], ["C", "3a", 0, 0, 0.2739], ["C", "3a", 0, 0, 0.4168], ["C", "3a", 0, 0, 0.5595], ["C", "3a", 0, 0, 0.6548], ["C", "3a", 0, 0, 0.8453]], "relaxed_in": "r²SCAN", "starting_structure": "a calculated one from the Materials Project"}, "values": {"host_band_gap_eV": 2.74, "stable_charges": [1, 0, -1], "transition_levels": [{"charges": "+1/0", "above_valence_band_eV": 0.4, "below_conduction_band_eV": 2.33}, {"charges": "0/-1", "above_valence_band_eV": 1.08, "below_conduction_band_eV": 1.66}], "formation_energy_with_fermi_level_at_valence_band_top_eV": {"+1": 1.52, "0": 1.92, "-1": 3.0}, "formation_energy_with_fermi_level_in_mid_gap_eV": 1.64, "growth_for_these_energies": {"favours_the_defect": "most", "chemical_potentials_from_elements_at_0_K_eV": {"B": -0.06, "C": -0.6}, "in_equilibrium_with": ["elemental Si", "solid SiB₃ from the Materials Project"]}, "unpaired_electrons": {"+1": 0, "0": 1, "-1": 0}, "capture_of_a_carrier": {"charge_before": 0, "captures": "electron", "zero_phonon_line_eV": 1.66, "relaxation_energy_eV": 0.34, "mean_phonon_energy_meV": 92, "huang_rhys_factor": 3.7, "classical_barrier_to_nonradiative_capture_eV": 1.3, "emission_peak_if_radiative_eV": 1.32, "emission_width_at_300_K_eV": 0.42}}, "measured": ["Measured on SiC (6H, P63mc): defect level above the valence band 0.65 eV (for B, acceptor).", "Measured on SiC (phase not stated): defect level above the valence band 0.7 eV (for B, acceptor, optical activation energy, approximate).", "Measured on SiC (phase not stated): defect level above the valence band 0.35 eV (for B, shallow boron acceptor).", "Measured on SiC (6H, P63mc): defect level above the valence band 0.27 eV (for B, acceptor, hexagonal site).", "Measured on SiC (4H, P63mc): defect level above the valence band 285 meV (for B, shallow acceptor).", "Measured on SiC (6H, P63mc): defect level above the valence band 700 meV, or 0.7 eV (for B, acceptor)."], "ground_state": {"method": "r²SCAN", "program": "our DFT code", "energy_above_hull_meV_per_atom": 0, "magnetic_order": "none"}, "notes_on_the_results": {"notes": ["Charges from +1 to −1 were calculated, in a supercell of 126 atoms whose images lie 9.2 Å apart. There, at one mean-value k-point, away from Γ, VASP relaxed ten defect structures with PBEsol, and then, with r²SCAN, the best at each charge that the defect held. A relaxation stops, often at its first step in the second functional, once it is predicted to gain under 4 meV more in the first or 8 meV in the second, and that gain is counted. One that runs out of steps may have up to 50 meV left. The size correction (after Kumagai and Oba) uses a static permittivity of 9.8 to 10.2 by axis. Of three sites it is on the one that is lowest at a charge of −1, by 0.07 and 0.08 eV in PBEsol. Its other charges were started only there, and on another site its levels may differ. Of the seven sites that C has, only three were calculated.", "Aligned by the mean electrostatic potential, HSE06's valence-band top lies 0.49 eV below r²SCAN's, and its conduction-band bottom 0.02 eV above r²SCAN's, whose gap is 2.22 eV with the supercell's settings. Unless it is said below, a deep level stays put while those edges move, so its depth changes by that edge's shift.", "At a charge of −1, it has 4 Si at 1.91 Å, where C had 4 Si at 1.89 Å. At a charge of 0, with one unpaired electron, it has 4 Si at 1.92 to 1.98 Å, where C had 4 Si at 1.89 Å. At a charge of +1, it has 4 Si at 1.93 to 2.05 Å, where C had 4 Si at 1.89 Å.", "At a charge of 0 the defect can capture an electron from the conduction-band bottom, which frees 1.66 eV. The atoms then move, by 0.7 amu^½ Å in mass-weighted distance, and give 0.34 eV to phonons, so the emission peaks at 1.32 eV. Of that relaxation, 0.07 eV is the correction for the cell's size, mostly for the ions' polarisation beyond it. The motion and its forces are only those within the cell. By the forces that set off that motion, the phonons' mean energy is 92 meV, and so the Huang–Rhys factor is 3.7. That makes the band 0.41 eV wide at half its height in the cold, and 0.42 eV at 300 K. The two states' parabolas cross 1.3 eV up, which is the classical barrier to capture without light. Any error in HSE06's gap passes into these energies. Stiff modes rule the phonons' mean energy, so the Huang–Rhys factor is a lower bound. In our tests in GaN, this method's emission peaks were 0.15 to 0.9 eV too low.", "The level (+1/0) lies inside r²SCAN's own valence band, and would leave the gap if it moved with that edge to HSE06's. Only the nearest neighbours are listed, so longer bonds may be left out. HSE06 often makes so wide a gap too narrow, by a few tenths of an eV or, in the widest, by over 2 eV, so levels may lie further from one edge or both than is given, and one just inside the true gap may be missed. The edges' error also passes into the formation energies of charged states, and of those with a shallow or localised carrier."]}, "run_times": {"this_property": ["Our DFT code, r²SCAN single point (14 atoms, 64 k-points): 6 s on 4 vCPUs (AMD EPYC).", "Our DFT code, HSE06 single point with band energies (14 atoms, 64 k-points, bands at 1 k-point): 23 s on 16 vCPUs (AMD EPYC).", "Our DFT code, r²SCAN single point with band energies (14 atoms, 169 k-points, bands at 4 k-points): 10 s on 4 vCPUs (AMD EPYC).", "Our DFT code, r²SCAN DFPT Γ-point phonons, permittivity and Born charges with their ground state (14 atoms, 64 k-points, further k-points of its own for the field's response): 23 s on 16 vCPUs (AMD EPYC).", "pydefect, finite-size charge corrections, 17 runs: 2 to 4 s each on 4 vCPUs (AMD EPYC), summing to 54 s.", "Its runs, timed or not, include those on the perfect crystal, and any on an element, but not those behind its hull of competing phases."]}}